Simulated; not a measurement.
{"formula": "Re6Se7I4", "space_group": "R3c", "property": "point defect", "of": {"defect": "Re vacancy", "site": ["Re", "18b", 0.1561, 0.018, 0.5668]}, "method": {"name": "r²SCAN+rVV10 supercell at one k-point, searched from several starting structures in PBEsol, corrected for its size, and set against HSE06's band edges", "program": "VASP 6.6.1, with our DFT code for the band edges and the permittivity, and pydefect 0.10.1 for the correction"}, "notes": ["Charges from +3 to −3 were calculated, in a supercell of 68 atoms whose images lie 10.3 Å apart. There, at one mean-value k-point, away from Γ, VASP relaxed 18 defect structures with PBEsol, and then, with r²SCAN+rVV10, the best at each charge that the defect held. A relaxation stops, often at its first step in the second functional, once it is predicted to gain under 4 meV more in the first or 8 meV in the second, and that gain is counted. One that runs out of steps may have up to 50 meV left. The size correction (after Kumagai and Oba) uses a static permittivity of 6.3 to 7.3 by axis. Of two sites it is on the one that is lowest at a charge of +1, by 0.34 eV in PBEsol. Its other charges were started only there, and on another site its levels may differ.", "Two or more of the vacancy's holes can bond the anions around it in many ways, and the search began from few of those. In our tests on cations' vacancies a wider one lowered some states by over 1 eV, and changed the stable charges of 25 of 38, mostly by adding a positive one low in the gap. So at the charges that hold that many holes the energy may be too high, and a stable charge or a level may be missing or wrong.", "The remaining notes are on the crystal's structure and ground state.", "The gap in r²SCAN+rVV10 is typically 20 to 30% too narrow, by our tests.", "With spin–orbit coupling a gap in r²SCAN+rVV10 is usually too narrow, so it needn't be nearer the real one than the gap without."], "caution": "Some of these results are doubtful; see the notes after them.", "values": {"host_band_gap_eV": 2.49, "stable_charges": [1, 0, -1, -2, -3], "further_charges_may_be_stable": true, "transition_levels": [{"charges": "+1/0", "above_valence_band_eV": 0.5, "below_conduction_band_eV": 1.99}, {"charges": "0/-1", "above_valence_band_eV": 1.12, "below_conduction_band_eV": 1.37}, {"charges": "-1/-2", "above_valence_band_eV": 1.91, "below_conduction_band_eV": 0.58}, {"charges": "-2/-3", "above_valence_band_eV": 2.42, "below_conduction_band_eV": 0.07}], "formation_energy_with_fermi_level_at_valence_band_top_eV": {"+1": 2.89, "0": 3.39, "-1": 4.51, "-2": 6.42, "-3": 8.85}, "formation_energy_with_fermi_level_in_mid_gap_eV": 3.27, "growth_for_these_energies": {"chemical_potentials_from_elements_at_0_K_eV": {"Re": 0.0}, "in_equilibrium_with": ["elemental Re", "solid Re₃Se₄I from OQMD"]}, "unpaired_electrons": {"+1": 0, "0": 1, "-1": 0, "-2": 1, "-3": 0}, "capture_of_a_carrier": {"charge_before": 0, "captures": "electron", "zero_phonon_line_eV": 1.37, "relaxation_energy_eV": 0.14, "mean_phonon_energy_meV": 14, "huang_rhys_factor": null, "classical_barrier_to_nonradiative_capture_eV": 2.7, "emission_peak_if_radiative_eV": 1.23, "emission_width_at_300_K_eV": 0.2}}, "structure": {"cell": {"a": 10.274, "c": 31.978}, "sites": [["Re", "18b", 0.0175, 0.1544, 0], ["Re", "18b", 0.1561, 0.018, 0.5668], ["Se", "6a", 0, 0, 0.4367], ["Se", "18b", 0.0352, 0.3001, 0.0648], ["Se", "18b", 0.0686, 0.3686, 0.169], ["I", "6a", 0, 0, 0.1397], ["I", "18b", 0.0684, 0.3992, 0.9493]], "relaxed_in": "r²SCAN+rVV10", "starting_structure": "a guess, made by putting other elements into another crystal's structure, and relaxing or resizing it with learned potentials"}, "ground_state": {"method": "r²SCAN+rVV10", "program": "our DFT code", "energy_above_hull_meV_per_atom": 0, "magnetic_order": "none"}, "notes_on_the_results": {"notes": ["Aligned by the mean electrostatic potential, HSE06's valence-band top lies 0.29 eV below r²SCAN+rVV10's, and its conduction-band bottom 0.29 eV above r²SCAN+rVV10's, whose gap is 1.91 eV with the supercell's settings. These values leave out spin–orbit coupling, which narrows the ground state's gap by 0.29 eV. Unless it is said below, a deep level stays put while those edges move, so its depth changes by that edge's shift.", "At a charge of +1, its 3 nearest Se (at first 2.49 to 2.53 Å away) move about 0.1 Å inwards, its 4 nearest Re (at first 2.63 Å away) move about 0.05 Å inwards, and its 2 nearest I (at first 2.79 Å away) move by up to 0.1 Å outwards and 0.3 Å inwards. At a charge of 0, with one unpaired electron and 67% of the atoms' spin on two Se, one Re and one I, its 3 nearest Se (at first 2.49 to 2.53 Å away) move about 0.05 Å inwards, its 4 nearest Re (at first 2.63 Å away) move about 0.05 Å inwards, and its 2 nearest I (at first 2.79 Å away) move by up to 0.2 Å inwards. At a charge of −1, its 3 nearest Se (at first 2.49 to 2.53 Å away) move about 0.05 Å inwards, its 4 nearest Re (at first 2.63 Å away) move by under 0.05 Å on average, and its 2 nearest I (at first 2.79 Å away) move by under 0.05 Å on average. At a charge of −2, with one unpaired electron and 48% of the atoms' spin on one Re, its 3 nearest Se (at first 2.49 to 2.53 Å away) move about 0.05 Å inwards, its 4 nearest Re (at first 2.63 Å away) move by under 0.05 Å on average, and its 2 nearest I (at first 2.79 Å away) move by up to 0.2 Å outwards and 0.1 Å inwards. At a charge of −3, its 3 nearest Se (at first 2.49 to 2.53 Å away) move by up to 0.2 Å outwards and 0.1 Å inwards, its 4 nearest Re (at first 2.63 Å away) move about 0.05 Å outwards, and its 2 nearest I (at first 2.79 Å away) move about 0.1 Å outwards.", "By these energies the crystal can't form from I₂ at 1000 K and 1 bar (−1.06 eV for I), so the growth that needs the least of that gas is taken, whether or not it is the best.", "At a charge of 0 the defect can capture an electron from the conduction-band bottom, which frees 1.37 eV. The atoms then move, by 9.3 amu^½ Å in mass-weighted distance, and give 0.14 eV to phonons, so the emission peaks at 1.23 eV. By the forces that set off that motion, the phonons' mean energy is 14 meV, and so the Huang–Rhys factor is 9.6. That makes the band 0.11 eV wide at half its height in the cold, and 0.20 eV at 300 K. The two states' parabolas cross 2.7 eV up, which is the classical barrier to capture without light. Any error in HSE06's gap passes into these energies. Stiff modes rule the phonons' mean energy, and far softer ones the atoms' motion, so that Huang–Rhys factor can't be trusted. In our tests in GaN, this method's emission peaks were 0.15 to 0.9 eV too low.", "That near the conduction-band bottom, and at so high a charge, (−2/−3) may not lie in the gap at all, given the error of the correction for the cell's size.", "The level (−2/−3) lies inside r²SCAN's own conduction band, and would leave the gap if it moved with that edge to HSE06's. HSE06 often makes so wide a gap too narrow, by a few tenths of an eV or, in the widest, by over 2 eV, so levels may lie further from one edge or both than is given, and one just inside the true gap may be missed. The edges' error also passes into the formation energies of charged states, and of those with a shallow or localised carrier.", "The remaining notes are on the crystal's structure and ground state.", "The ground state's band edges weren't searched for again with spin–orbit coupling, so its gap with that may be too wide."], "on_the_method": {"known_error": "This sort of defect wasn't checked systematically, but donors' levels deeper than 0.1 eV were 0.4 eV from measured ones on average, and anion vacancies' 0.6 eV; formation energies were 0.5 eV off for Schottky and Frenkel pairs, nearly all in halides, and a like calculation of neutral oxygen vacancies was 0.8 eV off."}}, "run_times": {"this_property": ["Our DFT code, r²SCAN single point (34 atoms, 16 k-points): 32 s on 4 vCPUs (Intel Xeon).", "Our DFT code, r²SCAN single point (34 atoms, 50 k-points): 42 s on 16 vCPUs (Intel Xeon).", "Our DFT code, r²SCAN single point with band energies, 3 runs (34 atoms): from 26 s (16 k-points, bands at 19 k-points) to 31 s (16 k-points, bands at 14 k-points) on 16 vCPUs, summing to 84 s.", "Our DFT code, HSE06 single point with band energies (34 atoms, 2×2×2 k-mesh, bands at 1 k-point): 7.7 min on 32 vCPUs (Intel Xeon).", "Our DFT code, r²SCAN DFPT Γ-point phonons, permittivity and Born charges with their ground state (34 atoms, 16 k-points, further k-points of its own for the field's response): 8.0 min on 16 vCPUs (Intel Xeon).", "pydefect, finite-size charge corrections, 22 runs: 2 to 5 s each on 4 vCPUs, summing to 70 s.", "Its runs, timed or not, include those on the perfect crystal, and any on an element, but not those behind its hull of competing phases."]}}